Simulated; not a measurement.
{"formula": "Ta3TeI7", "space_group": "P3m1", "property": "electric field gradients and quadrupole couplings", "method": {"name": "r²SCAN+rVV10", "program": "dft", "known_error": "In our tests on 74 crystals, 83 quadrupole couplings of various elements lay typically 10% from the measured ones, and within 25% four times in five, though small ones can be far off."}, "notes": ["The gradients are for atoms at rest. Vzz is the tensor's principal value of largest size. A coupling is the size of eQVzz/h, for the isotope's tabulated quadrupole moment Q (Stone, IAEA, INDC(NDS)-0833, 2021). A site's number counts its element's sites in the structure's order.", "Spin–orbit coupling is left out, which can move the gradients at and beside Ta, Te and I. In our tests it moved some heavy elements' by next to nothing, and Bi's in Bi₂Se₃ by over half."], "caution": "Some of these results are doubtful; see the notes after them.", "structure": {"cell": {"a": 7.625, "c": 6.998}, "sites": [["Ta", "3d", 0.1303, 0.8697, 0], ["Te", "1a", 0, 0, 0.2989], ["I", "1b", "1/3", "2/3", 0.7901], ["I", "3d", 0.5013, 0.4987, 0.2183], ["I", "3d", 0.8308, 0.1692, 0.7366]], "relaxed_in": "r²SCAN+rVV10", "starting_structure": "a calculated one from the Alexandria database"}, "values": {"sites": {"Ta": {"Vzz_1e21_V_per_m2": -18.0, "asymmetry": 0.07, "isotope": "181Ta", "quadrupole_coupling_size_MHz": 1378, "highest_NQR_line_MHz": 295}, "Te": {"Vzz_1e21_V_per_m2": -0.32, "asymmetry": 0.0}, "I1": {"Vzz_1e21_V_per_m2": -18.2, "asymmetry": 0.0, "Vzz_axis": "along c", "isotope": "127I", "quadrupole_coupling_size_MHz": 302, "highest_NQR_line_MHz": 90.6}, "I2": {"Vzz_1e21_V_per_m2": -31.0, "asymmetry": 0.95, "Vzz_axis": "at 88° to its shortest bond (to Ta)", "isotope": "127I", "quadrupole_coupling_size_MHz": 515, "highest_NQR_line_MHz": 137}, "I3": {"Vzz_1e21_V_per_m2": -19.5, "asymmetry": 0.73, "Vzz_axis": "at 88° to its shortest bond (to Ta)", "isotope": "127I", "quadrupole_coupling_size_MHz": 324, "highest_NQR_line_MHz": 89.8}}}, "ground_state": {"method": "r²SCAN+rVV10", "program": "dft", "energy_above_hull_meV_per_atom": 0, "magnetic_order": "none"}, "notes_on_the_results": {"notes": ["By Löwdin's projections, I1's p orbital along the axis of Vzz holds 1.83 electrons, and the two across it 1.71 each on average; I2's p orbital along the axis of Vzz holds 1.87 electrons, and the two across it 1.69 each on average; I3's p orbital along the axis of Vzz holds 1.78 electrons, and the two across it 1.64 each on average. These counts move charge from anions to cations, so they compare only between sites with like neighbours, and to about 0.03 electron. In our tests an imbalance of under 0.2 electron followed the gradient poorly.", "Where the asymmetry is near 1, Vzz's sign and axis say little.", "The remaining notes are on the crystal's structure and ground state.", "At its size, the gap in r²SCAN+rVV10 is typically 20 to 40% too narrow, by our tests, and can be under half the real one."]}, "run_times": {"this_property": ["r²SCAN+rVV10 single point with electric field gradients (11 atoms, 150 k-points): 59 s on 4 vCPUs (Intel Xeon).", "r²SCAN+rVV10 single point (11 atoms, 150 k-points): 76 s on 4 vCPUs (Intel Xeon).", "Together these used 9.0 vCPU-minutes."]}}